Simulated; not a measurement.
{"formula": "Ca2ZnO3", "space_group": "Immm", "property": "spin–orbit splittings at the band edges", "method": {"name": "r²SCAN with spin–orbit coupling", "program": "dft", "known_error": "In our tests on 11 semiconductors with no atom heavier than tellurium, r²SCAN's split-off energies were typically 5% under the measured ones (in Carrier and Wei, arXiv:cond-mat/0403409), while its gaps are usually too narrow, and its spin splittings have had only one test against measurement (Sakano et al., arXiv:1205.3005)."}, "notes": ["The bands, and so the gap, were made self-consistent with spin–orbit coupling, with no atom moved.", "The crystal has an inversion, which with time reversal keeps every level twofold, so no band's spins are split.", "Coordinates of k are in the reciprocal axes of the conventional cell.", "The remaining notes are on the crystal's structure and ground state.", "The gap in r²SCAN is typically 20 to 30% too narrow, by our tests."], "structure": {"cell": {"a": 3.251, "b": 4.703, "c": 9.702}, "sites": [["Ca", "4i", 0, 0, 0.3353], ["Zn", "2a", 0, 0, 0], ["O", "2d", 0.5, 0, 0.5], ["O", "4j", 0.5, 0, 0.1529]], "relaxed_in": "r²SCAN", "starting_structure": "a calculated one from the Alexandria database"}, "values": {"r²SCAN_gap_without_the_coupling_eV": 3.46, "r²SCAN_gap_with_the_coupling_eV": 3.46, "valence_top_at": "near k = (0, 0, 0.5)", "conduction_bottom_at": "Γ", "valence_spin_splitting_meV": 0, "valence_spin_splitting_coefficient_α_eV_Å": 0, "conduction_spin_splitting_meV": 0, "conduction_spin_splitting_coefficient_α_eV_Å": 0}, "ground_state": {"method": "r²SCAN", "program": "dft", "energy_above_hull_meV_per_atom": 90, "magnetic_order": "none"}, "notes_on_the_results": {"notes": ["Without the coupling, neither edge is a threefold level that lies clear of the other bands, so no split-off energy is given.", "The remaining notes are on the crystal's structure and ground state.", "The crystal's relaxation began in space group C2/m with 6 atoms in the primitive cell, and ended within 0.03 Å of the higher symmetry of space group Immm."]}, "run_times": {"this_property": ["r²SCAN+SOC single point with band energies (6 atoms, 128 k-points, with a search for the band edges over many further k-points): 14 s on 16 vCPUs (AMD EPYC)."]}}